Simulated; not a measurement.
{"formula": "Hg0.733Pd0.267Se", "space_group": "F-43m", "property": "random alloy", "of": {"alloy": "Hg1-xPdxSe", "x": 0.267}, "method": {"name": "r²SCAN+rVV10 on a special quasirandom cell of 60 atoms, at 0 K and without the entropy of mixing; the gap is HSE06's without spin–orbit coupling, from that cell's highest filled level to its lowest empty one", "program": "The DFT code, and icet 4.0 for the arrangement", "known_error": "In our tests on nine compounds of Pd, Pt or Ir without moments, none an oxide, fluoride or chloride, HSE06 missed the measured gap by 0.3 eV on average, either way."}, "notes": ["The gap is that of one small arrangement, whose outermost levels may lie on a few atoms, so it can differ in a larger cell.", "Spin–orbit coupling is left out, which may narrow the gap.", "The distances are means over each shared site's 4 nearest atoms in the structure that is given, and leave out any bond that the cell has formed since."], "caution": "Some of these results are doubtful; see the notes after them.", "structure": {"cell": {"a": 5.911}, "sites": [[{"Hg": 0.733, "Pd": 0.267}, "4a", 0, 0, 0], ["Se", "4c", 0.25, 0.25, 0.25]], "relaxed_in": "r²SCAN+rVV10", "starting_structure": "one between the relaxed HgSe and PdSe, both begun in the structure of HgSe, which is a measured one from the Crystallography Open Database"}, "values": {"band_gap_eV": 0.37, "mixing_energy_meV_per_atom": 28.3, "interaction_parameter_eV_per_shared_site": 0.289, "formation_energy_eV_per_atom": -0.16, "net_spin_moment_μB_per_atom": 0.0, "density_g_per_cm3": 8.32, "volume_Å3_per_atom": 25.39, "volume_above_vegards_law_percent": -4.7, "mean_lengths_of_the_given_structures_bonds_Å": {"Hg–Se": 2.72, "Pd–Se": 2.51}}, "ground_state": {"method": "r²SCAN+rVV10", "program": "dft", "energy_above_hull_meV_per_atom": 143}, "notes_on_the_results": {"notes": ["The cell didn't keep the structure that is given, since its atoms moved up to 1.4 Å from their sites and it was strained by 11%, so its values are those of a distorted form.", "By a learned potential, PdSe would distort in this structure and gain 105 meV per atom. Its energy and volume leave that out, while the alloy's cell was free to distort, so the mixing energy may be too low, and the departure from Vegard's law may be the distortion's.", "Among measured and predicted phases the hull is of HgSe (P3_221) and HgPd2Se3 (P-3m1), and lies 115 meV per atom below the end members in this structure, from which the mixing energy is taken.", "Neither end member was found to have moments, and the cell was started with parallel spins on Pd. Another cell, which was started without spin, gave a mixing energy of 28.3 meV per atom, at x = 0.267. No other start was tried, so a lower state may exist.", "The cell ended with next to no moment.", "Two Pd atoms in the cell lie only 2.74 Å apart, against 3.45 for the nearest two of Hg, so its values may be those of bonded pairs.", "The structure is the supercell's average, in HgSe's symmetry, and the atoms lie up to 1.36 Å from its sites. A learned potential took the relaxation's first steps, and DFT finished it.", "The formation energy is relative to fcc Pd (ferromagnetic in r²SCAN+rVV10, unlike the real metal; the moments lower that metal by about 10 meV per Pd atom), solid Hg and trigonal Se.", "The HgSe on the hull lies 24 meV per atom below its usual form, which is in space group F-43m (COD 9000047)."]}, "run_times": {"this_property": ["The learned potential PET-MAD, first guess at the structure, which DFT may not use, 2 runs (2 atoms): 10 to 15 s each on 4 vCPUs.", "r²SCAN+rVV10 single point, 4 runs (2 atoms): from 5 s (6×6×6 k-mesh, spin-polarised) to 7 s (1,024 k-points, spin-polarised, light settings) on 4 vCPUs (AMD EPYC), summing to 22 s.", "r²SCAN+rVV10 relaxation, 2 runs (2 atoms): 11 s (12×12×12 k-mesh, 5 steps) and 12 s (15×15×15 k-mesh, 3 steps) on 4 vCPUs (AMD EPYC).", "r²SCAN+rVV10 single point with band energies, 3 runs (2 atoms, 9×9×9 k-mesh): from 5 s (bands at 2 k-points) to 9 s (bands at 413 k-points) on 4 vCPUs (AMD EPYC), summing to 21 s.", "r²SCAN+rVV10 single point with density of states (2 atoms, 13×13×13 k-mesh): 7 s on 4 vCPUs (AMD EPYC).", "r²SCAN+rVV10+SOC single point with density of states (2 atoms, 13×13×13 k-mesh): 27 s on 4 vCPUs (AMD EPYC).", "r²SCAN+rVV10+SOC single point with band energies (2 atoms, 13×13×13 k-mesh, bands at 7 k-points): 14 s on 4 vCPUs (AMD EPYC).", "r²SCAN+rVV10 single point, 9 runs: from 5 s (2 atoms, 11×11×11 k-mesh, light settings) to 14 s (4 atoms, 864 k-points, spin-polarised, light settings) on 4 vCPUs (AMD EPYC), summing to 74 s.", "r²SCAN+rVV10 single point, 2 runs (60 atoms, 80 k-points): 4.5 to 4.6 min each on 16 vCPUs (AMD EPYC).", "r²SCAN+rVV10 relaxation, 5 runs (2 atoms): from 7 s (9×9×9 k-mesh, 2 steps) to 13 s (17×17×17 k-mesh, 4 steps) on 4 vCPUs (AMD EPYC), summing to 51 s.", "r²SCAN+rVV10 relaxation, 3 runs (60 atoms, 36 k-points): from 4.1 min to 5.6 min (both of those: spin-polarised, 2 steps) on 16 vCPUs (AMD EPYC), summing to 15 min.", "r²SCAN+rVV10 single point with band energies (2 atoms, 1,024 k-points, bands at 177 k-points): 7 s on 4 vCPUs (AMD EPYC).", "r²SCAN+rVV10 single point with band energies, 3 runs (60 atoms, 3×3×3 k-mesh): from 5.2 min (bands at 45 k-points) to 7.9 min (bands at 70 k-points) on 16 vCPUs (AMD EPYC), summing to 18 min.", "The learned potential PET-OMat, relaxations of the shaken end members, with the choice of their supercell (60 atoms): 61 s on 4 vCPUs (Intel Xeon).", "icet and the learned potential PET-OMat, search for a special quasirandom structure, and its relaxation to start DFT from (60 atoms): 45 s on 4 vCPUs (AMD EPYC).", "r²SCAN+rVV10 relaxation, unconverged, 16 runs (60 atoms, 36 k-points): from 6.5 min (7 steps) to 32 min (spin-polarised, 6 steps) on 16 vCPUs (AMD EPYC), summing to 3.9 h.", "HSE06 single point with band energies (60 atoms, 4 k-points, bands at 3 k-points): 3.9 min on 32 vCPUs (AMD EPYC).", "HSE06 single point (60 atoms, 4 k-points): 1.7 min on 32 vCPUs (AMD EPYC).", "Together these used 77 vCPU-hours.", "Of these, the runs added for a random alloy's supercell (methods run: a learned potential, r²SCAN+rVV10, HSE06) used 77 vCPU-hours.", "A calculation may also rest on runs that weren't added for it.", "Its runs, timed or not, include those on its pure end members."]}}